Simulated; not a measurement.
{"formula": "SrCaLaSbO6", "space_group": "Pc", "property": "Seebeck coefficient against doping and temperature", "of": {"carriers": "holes"}, "method": {"name": "Boltzmann equation at a constant relaxation time, on HSE06's bands with spin–orbit coupling, as our own script fitted them to its levels and r²SCAN's", "program": "The DFT code and BoltzTraP2 26.3.1", "known_error": "In our only tests with gaps over 1 eV in r²SCAN, on three oxides and TiCoSb, whose gaps reach 2.2 eV, it fell short of all 14 measured coefficients, typically by a third. Our checks add no k-points between the lines that a note describes, so a value can occasionally be off by several times what they show, above all where many bands cross near an edge, as in a supercell."}, "notes": ["Each mass is that of one parabolic band with as many holes and the same conductivity or Seebeck coefficient.", "The values without an axis are for grains of all orientations side by side. In so low a symmetry the axes are the conductivity's principal ones, which are found anew at each doping and temperature.", "While one sign of carrier conducts, the coefficient depends on how the relaxation time changes with energy, and not on its length. The second set of values has scattering in proportion to the density of states, which in doped crystals missed measurements by more, nearly always falling short, and sometimes had the wrong sign.", "Doping only moves the Fermi level in the static crystal's bands, which is crude at 10²¹ per cm³. Phonon drag and polarons are left out, and whether the crystal can be so doped or so heated isn't calculated.", "The remaining notes are on the crystal's structure and ground state.", "The gap in r²SCAN is typically 20 to 30% too narrow, by our tests."], "caution": "Some of these results are doubtful; see the notes after them.", "values": {"net_doping_per_cm3": [1e+18, 1e+19, 1e+20, 1e+21], "seebeck_coefficient_microvolt_per_K": {"300 K": [751, 552, 355, 166], "600 K": [819, 621, 423, 226], "900 K": [856, 657, 459, 261]}, "seebeck_coefficient_with_scattering_by_density_of_states_microvolt_per_K": {"300 K": [690, 492, 296, 114], "600 K": [787, 589, 391, 200], "900 K": [837, 638, 440, 245]}, "seebeck_coefficient_by_axis_microvolt_per_K": {"best conducting": {"300 K": [758, 560, 363, 175], "600 K": [826, 628, 430, 232], "900 K": [857, 658, 460, 261]}, "second": {"300 K": [734, 535, 338, 149], "600 K": [812, 614, 416, 221], "900 K": [856, 657, 459, 262]}, "third": {"300 K": [764, 565, 367, 171], "600 K": [817, 619, 420, 222], "900 K": [855, 656, 458, 260]}}, "conductivity_over_relaxation_time_1e18_per_ohm_m_s": {"300 K": [0.0053, 0.053, 0.52, 4.6], "600 K": [0.0033, 0.033, 0.32, 3.0], "900 K": [0.0024, 0.024, 0.24, 2.3]}, "conductivity_over_relaxation_time_by_axis_1e18_per_ohm_m_s": {"best conducting": {"300 K": [0.0062, 0.062, 0.62, 5.5], "600 K": [0.0041, 0.041, 0.41, 3.8], "900 K": [0.0031, 0.031, 0.31, 3.0]}, "second": {"300 K": [0.0057, 0.057, 0.56, 4.6], "600 K": [0.0032, 0.032, 0.32, 2.9], "900 K": [0.0023, 0.023, 0.23, 2.2]}, "third": {"300 K": [0.0039, 0.039, 0.39, 3.6], "600 K": [0.0025, 0.025, 0.25, 2.3], "900 K": [0.0018, 0.018, 0.18, 1.7]}}, "fermi_level_below_the_valence_band_top_eV": {"300 K": [-0.17, -0.11, -0.05, 0.02], "600 K": [-0.4, -0.28, -0.16, -0.03], "900 K": [-0.64, -0.46, -0.28, -0.1]}, "conductivity_mass_in_electron_masses": {"300 K": [5.3, 5.3, 5.4, 6.2], "600 K": [8.6, 8.6, 8.7, 9.4], "900 K": [12, 12, 12, 12]}, "seebeck_mass_in_electron_masses": {"300 K": [7.3, 7.3, 7.3, 7.1], "600 K": [6.2, 6.2, 6.2, 6.0], "900 K": [5.5, 5.5, 5.5, 5.4]}, "highest_power_factor_over_relaxation_time_1e10_W_per_m_K2_s": {"300 K": 13, "600 K": 15, "900 K": 16}, "doping_at_that_power_factor_per_cm3": {"300 K": 9e+20, "600 K": 1e+21, "900 K": 1e+21}, "seebeck_coefficient_at_that_power_factor_microvolt_per_K": {"300 K": 178, "600 K": 226, "900 K": 261}, "gap_of_these_bands_eV": 5.72}, "structure": {"cell": {"a": 5.767, "b": 5.931, "c": 10.051, "beta": 124.88}, "sites": [["Sr", "2a", 0, 0.2077, 0], ["Ca", "2a", 0.2615, 0.2449, 0.7501], ["La", "2a", 0.5228, 0.3019, 0.4978], ["Sb", "2a", 0.7616, 0.2488, 0.2505], ["O", "2a", 0.0984, 0.2163, 0.4804], ["O", "2a", 0.4425, 0.291, 0.0194], ["O", "2a", 0.5315, 0.0674, 0.3018], ["O", "2a", 0.6254, 0.481, 0.8066], ["O", "2a", 0.878, 0.0326, 0.6934], ["O", "2a", 0.9918, 0.4433, 0.2071]], "relaxed_in": "r²SCAN", "starting_structure": "a calculated one from the Alexandria database"}, "ground_state": {"method": "r²SCAN", "program": "dft", "energy_above_hull_meV_per_atom": 0, "magnetic_order": "none"}, "notes_on_the_results": {"notes": ["The holes are so heavy that they may hop rather than move in bands, which the calculation assumes.", "The bands are r²SCAN's, corrected by a fit to HSE06's own levels at 38 k-points. Near the edges the fit misses a point that is left out of it by about 5 meV, on average.", "The bands have a gap of 5.72 eV, against a gap of 4.66 eV in r²SCAN with spin–orbit coupling. HSE06 places f bands only roughly, so these results would be unreliable if the narrow f bands of La lay near a band edge, which this calculation doesn't tell.", "Within 0.3 eV of their top, the valence bands have maxima at the zone-boundary point k = (0, 0.5, 0.5) (one valley, shared by 2 bands), at the zone-boundary point k = (0.5, 0, 0) (one valley, 0.01 eV lower), at the zone-boundary point k = (0.5, 0, 0) (one valley, 0.07 eV lower), at the zone-boundary point k = (0.5, 0, 0) (one valley, 0.10 eV lower) and further off at other points. Here k is in the reciprocal axes of the conventional cell. Valleys with a barrier of under 15 meV between them count as one. Where two bands cross, the interpolation can make the crossing look like a valley.", "The sums count the calculated bands' states within 1.2 eV of the band edges, with BoltzTraP2's limit on the Fermi function's argument (fd._FD_XMAX) set to 60. For the second set, our script finds the mean squared velocity at each energy in bins of 0.005 meV, on up to eight randomly shifted k-meshes.", "BoltzTraP2 interpolated the bands from 607 k-points that symmetry leaves distinct, and misses further points near the edges by about 1 meV. The crystal's lattice planes lie up to 8.2 Å apart, so each k-point near a band edge was put on a line of 12 across the zone, at right angles to those planes. As a check, the sums were repeated with lines of half as many, and with a Fourier series that is smoother from one line to the next, each time with other random shifts. That changes the given tables of Seebeck coefficients and conductivities by 2% or less, with a coefficient's size taken as at least 86 μV/K and at most 500.", "The highest power factor is sought among the dopings of 10¹⁷ to 10²¹ per cm³ that give the coefficient the carriers' own sign, and leave the Fermi level within 0.5 eV of the gap. At 600 and 900 K it is still rising at one of those limits."]}, "run_times": {"this_property": ["r²SCAN+SOC single point with band energies, 7 runs (20 atoms, 36 k-points): from 21 s (bands at 5 k-points) to 86 s (bands at 74 k-points) on 16 vCPUs (AMD EPYC), summing to 6.0 min.", "Gaussian-process model of a hybrid's correction to the bands, 3 runs: 2 to 3 s each on 4 vCPUs (AMD EPYC), summing to 7 s.", "HSE06+SOC single point with band energies, 3 runs (20 atoms, 18 k-points, light settings): from 96 s (bands at 9 k-points) to 2.0 min (bands at 12 k-points) on 32 vCPUs (AMD EPYC), summing to 5.3 min.", "r²SCAN+SOC single point with band energies, 6 runs (20 atoms, 36 k-points): from 1.8 min (bands at 71 k-points) to 13 min (bands at 72 k-points) on 16 vCPUs (Intel Xeon), summing to 27 min.", "BoltzTraP2, band interpolation and Boltzmann transport, 3 runs (20 atoms, 38 bands): from 57 s (607 irreducible k-points) to 64 s (385 irreducible k-points) on 4 vCPUs (AMD EPYC), summing to 3.0 min.", "BoltzTraP2, band interpolation and search for valleys (20 atoms, 38 bands, 185 irreducible k-points): 4 s on 4 vCPUs (AMD EPYC).", "Together these used 12 vCPU-hours."]}}